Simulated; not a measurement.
{"formula": "BaZn2V2O8", "space_group": "P-3", "property": "point defect", "of": {"defect": "Zn vacancy"}, "method": {"name": "r²SCAN supercell at one k-point, searched from several starting structures in PBEsol, corrected for its size, and set against HSE06's band edges", "program": "VASP 6.6.1, with our DFT code for the band edges and the permittivity, and pydefect 0.10.1 for the correction"}, "notes": ["Charges from +2 to −2 were calculated, in a supercell of 52 atoms whose images lie 9.9 Å apart. There, at one mean-value k-point, away from Γ, VASP relaxed 28 defect structures with PBEsol, and then, with r²SCAN, the best at each charge that the defect held. A relaxation stops, often at its first step in the second functional, once it is predicted to gain under 4 meV more in the first or 8 meV in the second, and that gain is counted. One that runs out of steps may have up to 50 meV left. The size correction (after Kumagai and Oba) uses a static permittivity of 6.9 to 9.2 by axis.", "Only the nearest neighbours are listed, so longer bonds may be left out.", "The remaining notes are on the crystal's structure and ground state.", "In our tests on thirteen oxides of pentavalent V, the gap in r²SCAN was from 13% narrower than the measured one to 30% wider, and more often wider."], "caution": "Some of these results are doubtful; see the notes after them.", "structure": {"cell": {"a": 5.553, "c": 8.146}, "sites": [["Ba", "1a", 0, 0, 0], ["Zn", "2d", "1/3", "2/3", 0.2915], ["V", "2d", "1/3", "2/3", 0.7284], ["O", "2d", "1/3", "2/3", 0.524], ["O", "6g", 0.0187, 0.4066, 0.8026]], "relaxed_in": "r²SCAN", "starting_structure": "a calculated one, made by putting other elements into a structure from the Materials Project or the Crystallography Open Database and relaxing it with the learned potential PET-OMat"}, "values": {"stable_charges": null, "transition_levels": null, "formation_energy_with_fermi_level_at_valence_band_top_eV": null, "formation_energy_with_fermi_level_in_mid_gap_eV": null}, "ground_state": {"method": "r²SCAN", "program": "our DFT code", "energy_above_hull_meV_per_atom": 1, "magnetic_order": "none"}, "notes_on_the_results": {"notes": ["The band edges are HSE06's, by our DFT code, 5.3 eV apart. Aligned by the mean electrostatic potential, HSE06's valence-band top lies 0.76 eV below r²SCAN's, and its conduction-band bottom 0.57 eV above r²SCAN's, whose gap is 3.99 eV with the supercell's settings. Unless it is said below, a deep level stays put while those edges move, so its depth changes by that edge's shift.", "The defect's levels aren't settled, since at a charge of +2 the whole cell rearranged. Started from the same rearrangement, the perfect supercell gains nothing that matters in PBEsol, so the rearrangement is the defect's own, and reaches too far for this cell.", "The study goes on without counting those runs of the defect, so none of the numbers below is settled. As the Fermi level rises through the gap, the defect's charge goes from 0 to −1, then −2. (0/−1) lies 2.06 eV above the valence-band top and 3.26 eV below the conduction-band bottom. (−1/−2) lies 2.20 eV above the valence-band top and 3.12 eV below the conduction-band bottom: its hole traps itself on a single O (one with 1 V neighbour). That comes from the closed shell's own orbital, counted from the band edge, which avoids the self-interaction that spreads such a carrier. This level moves with that edge, so HSE06's shift is no part of its depth.", "At a charge of −2, its 4 nearest O (at first 1.89 to 1.94 Å away) move about 0.15 Å outwards. At a charge of 0, one O atom nearby moves 1.0 Å, and then has 1 O at 1.46 Å, while 6 other O atoms move 0.5 to 1.0 Å. At a charge of −1 the defect has the trapped hole. 63% of its orbital is on one O, with 20% on another O and 6% on one V nearby. The first O's bond to V, of 1.62 Å, lengthens by 0.11 Å.", "Formation energy, not settled: 2.56 eV with the Fermi level in mid-gap (3.62 eV at the valence-band top and −2.76 eV at the conduction-band bottom), under the conditions of growth that favour the defect most, with a chemical potential, counted from the element at 0 K, of −2.18 eV for Zn, in equilibrium with O₂ gas at 1000 K and 1 bar, solid Zn₃V₂O₈ from the Materials Project and solid Zn₂V₂O₇ from the Materials Project. Under the conditions that favour it least, it costs 1.19 eV more. Where the energy is below zero, the defect would form until it had moved the Fermi level.", "At a charge of −1 the defect can capture an electron from the conduction-band bottom, which frees 3.12 eV. Its luminescence isn't settled, since its levels aren't, so these numbers are only for information. The atoms then move, by 3.4 amu^½ Å in mass-weighted distance, and give 1.14 eV to phonons, so the emission peaks at 1.97 eV. Of that relaxation, 0.39 eV is the correction for the cell's size, mostly for the ions' polarisation beyond it. The motion and its forces are only those within the cell. By the forces that set off that motion, the phonons' mean energy is 83 meV, and so the Huang–Rhys factor is 14. That makes the band 0.72 eV wide at half its height in the cold, and 0.75 eV at 300 K. The two states' parabolas cross 0.85 eV up, which is the classical barrier to capture without light. Any error in HSE06's gap passes into these energies.", "At a charge of +2 at least one starting structure didn't settle, or rearranged the whole cell, and is left out. At a charge of 0 or above, the vacancy's holes can bond the anions around it in many ways. So further starting structures brought those anions together, or moved one towards the empty site. The most promising new structures, if any, were also relaxed in r²SCAN, and count where it finds them clearly lower. A still lower one isn't ruled out. At a charge of +1, r²SCAN's own state would be stable. It is left out, since this method can't put a further hole's energy on the same footing as the trapped first one's, so the defect may well turn positive.", "These further numbers aren't settled. A state at a charge of +2 isn't counted, since the whole cell rearranged. If it is counted, then by r²SCAN's own states, at +2, +1, 0, −1 and −2, without the trapped one, (+2/0) lies 1.18 eV above the valence-band top."], "on_the_method": {"known_error": "This sort of defect wasn't checked systematically, but donors' levels deeper than 0.1 eV were 0.4 eV from measured ones on average, and anion vacancies' 0.6 eV; formation energies were 0.5 eV off for Schottky and Frenkel pairs, nearly all in halides, and a like calculation of neutral oxygen vacancies was 0.8 eV off."}}, "run_times": {"this_property": ["Our DFT code, r²SCAN single point (13 atoms, 48 k-points): 5 s on 4 vCPUs (Intel Xeon).", "Our DFT code, HSE06 single point with band energies (13 atoms, 24 k-points, bands at 1 k-point): 26 s on 16 vCPUs (Intel Xeon).", "Our DFT code, r²SCAN single point with band energies (13 atoms, 81 k-points, bands at 4 k-points): 5 s on 4 vCPUs (Intel Xeon).", "Our DFT code, r²SCAN DFPT Γ-point phonons, permittivity and Born charges with their ground state (13 atoms, 48 k-points, further k-points of its own for the field's response): 19 s on 16 vCPUs (AMD EPYC).", "pydefect, finite-size charge corrections, 39 runs: 2 to 4 s each on 4 vCPUs, summing to 97 s.", "Its runs, timed or not, include those on the perfect crystal, and any on an element, but not those behind its hull of competing phases."]}}